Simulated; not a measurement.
{"film": "amorphous InGaZnO₄ (cooled at 270 K/ps)", "defect": "one added H", "series": "Added H atoms in amorphous InGaZnO₄ (cooled at 270 K/ps), from site to site", "method": "Plane-wave PAW DFT in our DFT code, at the one k-point (¼, ¼, ¼) and at the film's own fixed lattice. r²SCAN found the structures, with the middle of a smooth cutoff at 330 eV in the searches and then at 540 eV. HSE06, DD-PBE0 and HISS are single points at those structures, at 510 eV. DD-PBE0 has 1/ε∞ = 0.279 of exact exchange, by the film's calculated ε∞, and HISS is a double range-separated hybrid. An even number of electrons was relaxed without spin, and then tested for a lower magnetic state in r²SCAN, but in the hybrids only at saddles with a narrow gap. \"HSE06, relaxed\" is no single point, but has each structure converged again in HSE06. At each charge DFT relaxed starting structures about the site, and for a full shell that stayed there a learned potential proposed more. The lowest form at the site was taken, which needn't be the lowest in the cell. Where hops were searched, it then settled, step by step, into any lower minimum that it reaches with its electrons kept, either over less than 0.2 eV or, if that minimum is no hop away, by a way no higher than its lowest hop. Values are for the settled form unless they say otherwise. H was searched throughout one sphere, of radius 3.5 Å about an O, so its forms lie at different places. At +1 it's a hydroxyl. At −1 it was searched as H⁻ on metal, and separately as a hydroxyl beside two electrons that metals trap within 4.2 Å of the H, and a level takes the lower of those in each method unless it says otherwise. That second search mostly began by drawing two metals together as the O between them made way. It had no learned potential, hops or settling, so how fast its form arises is unknown, and charge 0 wasn't started from it. A hop moves an O or H by over 1.5 Å to another site, or changes what an H is bonded to. It keeps any trapped electrons at every minimum and saddle on its way, and in r²SCAN has a barrier back of at least 0.15 eV. Its barrier is r²SCAN's highest saddle over the start, with no zero-point energy or correction for images. Where it has several, those within 0.1 eV of that one were tested too, and some lower ones, as where its prefactor is large. Its rate adds the waiting time over any of them that lengthens the wait by a quarter or more in some method. An untested one may still be the slowest. A rate is along that one way, and counts no time in any minimum but the start. A hop's end may fall further. A single hop may be undone, so these aren't the activation energies of diffusion. Climbing-image nudged elastic bands (NEBs) ran towards the likeliest neighbouring minima. A saddle was sought at each hump, and any that converged was relaxed down both sides, until saddles, or NEBs with no hump, joined the two ends, or a few rounds had run. The lowest hops found are given, with each sort of end in turn. Rates are from harmonic transition-state theory with quantum modes and no thermal expansion, times Skodje and Truhlar's tunnelling factor for a parabolic barrier. A prefactor is one saddle's rate divided by exp(−barrier/kT), so it includes the zero-point energy, which the barrier leaves out. Every method's rate has r²SCAN's prefactor, in which any other mode within 15 cm⁻¹ of zero counts as 15. The modes are the whole cell's, at the lower cutoff. Structures and charges are r²SCAN's. In, Ga and Zn count as bonded to O within 2.65, 2.35 and 2.5 Å, and to H within 2.45, 2.2 and 2.25. A bond to O is broken or made if it passes that by 0.15 Å on both sides. Coordinates are in Å from the O, the vacant site, the H or the middle of two H.", "film's_making": "The film is modelled by 8 cubic, periodic and stoichiometric cells of 168 atoms, with no surface and no hydrogen of their own. A learned potential cooled each from a melt, at 270 K/ps from 1,900 to 700 K, at no pressure. r²SCAN relaxed the cells to zero pressure, though a cube keeps a shear stress of about 1 GPa, and aged them: it put a vacancy (neutral, and +2) or a proton at each O, or a hydride beside each metal atom, relaxed, undid that and relaxed again, and kept any form that was over 0.04 eV lower with no O–O or metal–metal bond. A wider search can still find lower ones. A sputtered or ALD film isn't made so, and its structure may differ.", "known_errors": "At 34 sites r²SCAN's search was repeated with twice the effort and another seed. Of their 50 lowest barriers, 37 stayed within 0.05 eV. The rest moved by a median of 24%, and three several-fold, mostly as the defect began in another form. At the full cutoff and with opposite finite differences, 12 hops' r²SCAN prefactors moved by 0.08 of a decade (root mean square; 20%), but the harmonic approximation itself wasn't tested. Converged again in cells eight times as large, in r²SCAN at the lower cutoff, 61 barriers moved by 0.10 eV (root mean square; 12% of their mean), and most where the defect rearranges the film widely. Nine more had saddles whose filled level lay over r²SCAN's conduction edge or within 0.3 eV of it, and at least four of those ionised. Even with their electrons kept at the defect, the nine fell by 25% on average (17% in HSE06 at those structures), and two by over 75%. At the same structures, 31 r²SCAN barriers differed in VASP by 0.05 eV (root mean square; 6%). Against the RPA at the same structures, 36 barriers of defects with H were on average 12% lower in r²SCAN, and 7 to 8% in HSE06 and DD-PBE0, while HISS's scattered by 12%. For 24 of bare vacancies, the root mean square difference was 5% in HSE06 and DD-PBE0, 10% in r²SCAN and 14% in HISS. ", "lab_check": "We found no measurement of single hops in a film, or of H⁻'s, so only H⁺'s long-range diffusion was tested. For H⁺ in crystalline In₂O₃, HSE06's diffusivity at 450 °C was 6 times the measured one, within our bar of 30 times, but its activation energy was 44% (0.21 eV) too high, which misses our bar of 25%. In amorphous InGaZnO₄, HSE06's diffusivity (a geometric mean of eight cells) was off from four measured ones by a factor of 12 (from the logarithms' root mean square), within the bar of 30, being about 12 times too low at 100 °C and 19 times too high at 400. Its activation energy was 54% (0.44 eV) over the slope through those four, which misses the bar of 25%, and the other methods' were 46 to 68% over. The search was widened after the first comparison, in which HSE06 had a factor of 14 and 61%. The four are from one study, by way of a later paper's figure, of films rich in H whose ratio we took to be 1:1:1, and don't lie on one line: deuterium's slope up to 200 °C is 0.89 eV, and H's from 300 °C is 1.29. In crystalline ZnO, where we set no bar as measured slopes disagree, HSE06's diffusivity at 300 °C was about 85 times two measured ones, which traps may lower. Models of films' anneals and transistors' drift that were built on like calculations have missed their tests against measurements.", "cell": {"atoms": "In24 Ga24 Zn24 O96", "side_Å": 13.05, "film's_density_g/cm³": 5.75}, "site": "cell 2, site 146, an O that was chosen at random, apart from its cell's others", "charges": [{"charge": "+1", "start": {"hydrogen_is": "a hydroxyl", "hydrogen": [{"nearest_O_Å": 1.027, "next_O_Å": 1.53, "between_those_O_Å": 2.52, "nearest_O's_metals": "Zn at 2.09 Å (4 O), In at 2.18 Å (5 O), In at 2.23 Å (5 O)", "Bader_charge_e": 0.63}]}, "search": "29 relaxations at neighbouring places, 61 NEBs and 67 saddles, after pooling with another search in this cell", "hops": [{"hop": "the proton moves to another O", "saddles_on_the_way": 2, "at_the_highest": "a rearrangement on the way", "H_moves_Å": [0.58], "film's_change": {"furthest_move": "Zn by 1.28 Å", "move_over_0.5_Å": "4 Zn, 2 O and 1 Ga", "bonds_broken": "3 Zn–O", "bonds_made": "1 In–O and 4 Zn–O"}, "saddle": {"its_unstable_mode_moves_most": "Zn", "hydrogen": [{"nearest_O_Å": 1.009, "next_O_Å": 1.58, "between_those_O_Å": 2.57, "nearest_O's_metals": "Ga at 1.87 Å (4 O), In at 2.10 Å (6 O)", "Bader_charge_e": 0.63}], "moving_O's_metals": "Zn at 1.95 Å (4 O), Zn at 2.03 Å (4 O), In at 2.12 Å (6 O), In at 2.56 Å (6 O)", "atoms_within_3.5_Å_of_the_moving_O_xyz": "O 0.00 0.00 0.00; Zn 0.65 -1.36 -1.23; Zn 0.96 1.64 -0.73; In -1.03 0.66 1.72; In -2.03 0.23 -1.54; O -0.74 1.98 -1.72; O -0.55 -0.70 -2.72; O 0.59 -0.14 2.88; Zn -1.27 -2.75 0.05; O -2.88 0.99 0.29; Ga 1.93 -1.18 2.18; O 2.06 0.99 -2.26; O -2.77 -1.63 -0.46; O -0.37 2.61 2.02; O 1.67 -2.65 1.14", "imaginary_wavenumber_cm⁻¹": 52}, "end": {"hydrogen_is": "a hydroxyl", "hydrogen": [{"nearest_O_Å": 1.008, "next_O_Å": 1.57, "between_those_O_Å": 2.56, "nearest_O's_metals": "Ga at 1.85 Å (4 O), In at 2.08 Å (6 O)", "Bader_charge_e": 0.63}]}, "end_over_the_start_eV": {"r²SCAN": 0.01, "HSE06": -0.03, "DD-PBE0": -0.06, "HISS": -0.18, "HSE06, relaxed": -0.03}, "barrier_eV": {"r²SCAN": 0.26, "HSE06": 0.22, "DD-PBE0": 0.2, "HISS": 0.09, "HSE06, relaxed": 0.23}, "barrier's_range_across_methods": {"eV": 0.16, "percent_of_their_mean": 81}, "zero-point_change_eV": 0.02, "rates": {"100 °C": {"prefactor_THz": 3.5, "log10_of_the_rate_per_second": {"r²SCAN": 9.1, "HSE06": 9.5, "DD-PBE0": 9.8, "HISS": 11.3, "HSE06, relaxed": 9.4}, "range_in_decades": 2.2, "H's_rate_over_D's": 0.9}, "250 °C": {"prefactor_THz": 4.4, "log10_of_the_rate_per_second": {"r²SCAN": 10.2, "HSE06": 10.5, "DD-PBE0": 10.7, "HISS": 11.7, "HSE06, relaxed": 10.4}, "range_in_decades": 1.6, "H's_rate_over_D's": 1.0}, "400 °C": {"prefactor_THz": 4.9, "log10_of_the_rate_per_second": {"r²SCAN": 10.8, "HSE06": 11.0, "DD-PBE0": 11.2, "HSE06, relaxed": 10.9}, "range_in_decades": 0.4, "H's_rate_over_D's": 1.0}}, "notes": ["No rate is given where the highest saddle counted, with its zero-point energy, is under 2kT, or where it would pass kT/h, as the theory then fails."]}, {"hop": "the proton moves to another O", "saddles_on_the_way": 3, "H_moves_Å": [3.57], "film's_change": {"furthest_move": "Zn by 0.54 Å", "move_over_0.5_Å": "1 Zn", "bonds_broken": "1 Zn–O", "bonds_made": "1 Zn–O"}, "saddle": {"its_unstable_mode_moves_most": "H", "hydrogen": [{"nearest_O_Å": 1.2, "next_O_Å": 1.21, "between_those_O_Å": 2.41, "nearest_O's_metals": "Zn at 1.90 Å (4 O), Zn at 1.99 Å (4 O), In at 2.15 Å (6 O)", "Bader_charge_e": 0.62}], "atoms_within_3.5_Å_of_the_moving_H_xyz": "H 0.00 0.00 0.00; O 0.21 -1.15 0.26; O -0.18 1.19 -0.13; Zn -0.70 -0.81 2.00; Ga -2.01 1.07 -0.37; Zn 2.10 -1.18 0.21; In 1.60 1.51 -1.10; O -2.34 0.26 1.25; O 2.41 0.76 0.86; O -2.10 0.01 -1.86; O 2.24 -0.59 -1.78; In -0.48 -3.15 -0.15; O -1.77 -2.44 1.59", "imaginary_wavenumber_cm⁻¹": 562}, "end": {"hydrogen_is": "a hydroxyl", "hydrogen": [{"nearest_O_Å": 1.002, "next_O_Å": 1.7, "between_those_O_Å": 2.68, "nearest_O's_metals": "Zn at 1.96 Å (4 O), Zn at 2.06 Å (4 O), In at 2.17 Å (6 O)", "Bader_charge_e": 0.62}]}, "end_over_the_start_eV": {"r²SCAN": 0.32, "HSE06": 0.34, "DD-PBE0": 0.33, "HISS": 0.34, "HSE06, relaxed": 0.31}, "barrier_eV": {"r²SCAN": 0.68, "HSE06": 0.67, "DD-PBE0": 0.67, "HISS": 0.66, "HSE06, relaxed": 0.67}, "barrier's_range_across_methods": {"eV": 0.03, "percent_of_their_mean": 4}, "zero-point_change_eV": -0.09, "other_saddles_that_slow_it": [{"over_r²SCAN's_highest_eV": {"r²SCAN": -0.02, "HSE06": -0.02, "DD-PBE0": -0.04, "HISS": -0.09}, "imaginary_wavenumber_cm⁻¹": 233, "zero-point_change_eV": 0.01, "prefactor_THz": {"100 °C": 3.9, "250 °C": 4.9, "400 °C": 5.6}}], "rates": {"100 °C": {"prefactor_THz": 79.0, "log10_of_the_rate_per_second": {"r²SCAN": 3.5, "HSE06": 3.8, "DD-PBE0": 4.0, "HISS": 4.7, "HSE06, relaxed": 3.8}, "range_in_decades": 1.2, "H's_rate_over_D's": 1.2}, "250 °C": {"prefactor_THz": 41.0, "log10_of_the_rate_per_second": {"r²SCAN": 6.2, "HSE06": 6.4, "DD-PBE0": 6.5, "HISS": 7.0, "HSE06, relaxed": 6.3}, "range_in_decades": 0.8, "H's_rate_over_D's": 1.2}, "400 °C": {"prefactor_THz": 29.0, "log10_of_the_rate_per_second": {"r²SCAN": 7.7, "HSE06": 7.8, "DD-PBE0": 7.9, "HISS": 8.2, "HSE06, relaxed": 7.8}, "range_in_decades": 0.6, "H's_rate_over_D's": 1.2}}, "notes": ["Its rates, and H's over D's (in r²SCAN), count the other saddle given too, while the barrier and the prefactor beside them are those of r²SCAN's highest alone. A height over it is from single points at both saddles, as the search left them, with spin tested only at a narrow gap. Relaxed HSE06 takes HSE06's."]}, {"hop": "the proton moves to another O", "saddles_on_the_way": 2, "at_the_highest": "H turns on its O", "H_moves_Å": [3.67], "film's_change": {"furthest_move": "Ga by 0.85 Å", "move_over_0.5_Å": "1 Ga, 1 Zn and 1 O", "bonds_broken": "1 In–O, 1 Ga–O and 1 Zn–O", "bonds_made": "1 Ga–O and 2 Zn–O"}, "saddle": {"its_unstable_mode_moves_most": "H", "hydrogen": [{"nearest_O_Å": 0.965, "next_O_Å": 2.3, "between_those_O_Å": 3.07, "nearest_O's_metals": "In at 2.13 Å (5 O), In at 2.13 Å (5 O)", "Bader_charge_e": 0.57}], "atoms_within_3.5_Å_of_the_moving_H_xyz": "H 0.00 0.00 0.00; O -0.21 0.77 -0.55; Zn -1.34 -0.84 1.42; O -0.78 -2.15 0.21; O -0.28 0.12 2.54; In 1.48 1.13 -1.79; In -1.95 1.95 -0.20; O -2.83 0.28 0.86; Zn -1.20 -2.25 -1.65; O 1.80 -0.76 -2.69; O 1.82 2.44 1.50; O -0.76 0.32 -3.33", "imaginary_wavenumber_cm⁻¹": 514}, "end": {"hydrogen_is": "a hydroxyl", "hydrogen": [{"nearest_O_Å": 0.976, "next_O_Å": 2.14, "between_those_O_Å": 3.01, "nearest_O's_metals": "Ga at 1.91 Å (4 O), In at 2.26 Å (6 O)", "Bader_charge_e": 0.59}]}, "end_over_the_start_eV": {"r²SCAN": 0.43, "HSE06": 0.44, "DD-PBE0": 0.44, "HISS": 0.47, "HSE06, relaxed": 0.44}, "barrier_eV": {"r²SCAN": 0.9, "HSE06": 0.93, "DD-PBE0": 0.92, "HISS": 0.88, "HSE06, relaxed": 0.94}, "barrier's_range_across_methods": {"eV": 0.06, "percent_of_their_mean": 6}, "zero-point_change_eV": 0.0, "other_saddles_that_slow_it": [{"over_r²SCAN's_highest_eV": {"r²SCAN": -0.09, "HSE06": -0.03, "DD-PBE0": 0.01, "HISS": 0.17}, "imaginary_wavenumber_cm⁻¹": 839, "zero-point_change_eV": -0.13, "prefactor_THz": {"100 °C": 460.0, "250 °C": 160.0, "400 °C": 93.0}}], "rates": {"100 °C": {"prefactor_THz": 12.0, "log10_of_the_rate_per_second": {"r²SCAN": 0.8, "HSE06": 0.5, "DD-PBE0": 0.6, "HISS": 0.4, "HSE06, relaxed": 0.4}, "range_in_decades": 0.4, "H's_rate_over_D's": 1.2}, "250 °C": {"prefactor_THz": 14.0, "log10_of_the_rate_per_second": {"r²SCAN": 4.4, "HSE06": 4.2, "DD-PBE0": 4.2, "HISS": 4.0, "HSE06, relaxed": 4.1}, "range_in_decades": 0.4, "H's_rate_over_D's": 1.2}, "400 °C": {"prefactor_THz": 17.0, "log10_of_the_rate_per_second": {"r²SCAN": 6.4, "HSE06": 6.2, "DD-PBE0": 6.2, "HISS": 6.0, "HSE06, relaxed": 6.2}, "range_in_decades": 0.4, "H's_rate_over_D's": 1.2}}, "notes": ["Its rates, and H's over D's (in r²SCAN), count the other saddle given too, while the barrier and the prefactor beside them are those of r²SCAN's highest alone. A height over it is from single points at both saddles, as the search left them, with spin tested only at a narrow gap. Relaxed HSE06 takes HSE06's."]}, {"hop": "the proton moves to another O", "saddles_on_the_way": 2, "H_moves_Å": [3.93], "film's_change": {"furthest_move": "Zn by 0.47 Å", "bonds_made": "1 Zn–O"}, "saddle": {"its_unstable_mode_moves_most": "H", "hydrogen": [{"nearest_O_Å": 1.217, "next_O_Å": 1.27, "between_those_O_Å": 2.4, "nearest_O's_metals": "Zn at 1.96 Å (4 O), In at 2.15 Å (6 O), In at 2.19 Å (6 O)", "Bader_charge_e": 0.6}], "atoms_within_3.5_Å_of_the_moving_H_xyz": "H 0.00 0.00 0.00; O -0.23 -0.34 1.15; O -0.38 0.13 -1.20; Zn -1.39 -1.36 -0.06; In -0.18 1.72 1.77; O 1.66 1.93 0.53; In -2.04 1.46 -1.20; In 1.10 0.45 -2.70; O -2.98 -0.26 -0.17; O -1.60 2.53 0.54; O 2.58 -0.82 1.42; In 0.93 -1.43 2.65; O -1.00 -2.95 -0.90; Ga 2.96 0.98 1.46", "imaginary_wavenumber_cm⁻¹": 1145}, "end": {"hydrogen_is": "a hydroxyl", "hydrogen": [{"nearest_O_Å": 0.984, "next_O_Å": 1.89, "between_those_O_Å": 2.63, "nearest_O's_metals": "Zn at 1.98 Å (4 O), In at 2.22 Å (6 O), In at 2.22 Å (6 O)", "Bader_charge_e": 0.6}]}, "end_over_the_start_eV": {"r²SCAN": 0.34, "HSE06": 0.36, "DD-PBE0": 0.35, "HISS": 0.35, "HSE06, relaxed": 0.35}, "barrier_eV": {"r²SCAN": 0.92, "HSE06": 1.02, "DD-PBE0": 1.04, "HISS": 1.15, "HSE06, relaxed": 1.02}, "barrier's_range_across_methods": {"eV": 0.23, "percent_of_their_mean": 22}, "zero-point_change_eV": -0.13, "other_saddles_that_slow_it": [{"over_r²SCAN's_highest_eV": {"r²SCAN": -0.02, "HSE06": -0.09, "DD-PBE0": -0.12, "HISS": -0.27}, "imaginary_wavenumber_cm⁻¹": 514, "zero-point_change_eV": 0.0, "prefactor_THz": {"100 °C": 12.0, "250 °C": 14.0, "400 °C": 17.0}}], "rates": {"100 °C": {"prefactor_THz": 390.0, "log10_of_the_rate_per_second": {"r²SCAN": 0.8, "HSE06": 0.3, "DD-PBE0": 0.3, "HISS": -1.0, "HSE06, relaxed": 0.3}, "range_in_decades": 1.8, "H's_rate_over_D's": 1.4}, "250 °C": {"prefactor_THz": 97.0, "log10_of_the_rate_per_second": {"r²SCAN": 4.4, "HSE06": 3.9, "DD-PBE0": 3.8, "HISS": 2.9, "HSE06, relaxed": 3.9}, "range_in_decades": 1.5, "H's_rate_over_D's": 1.4}, "400 °C": {"prefactor_THz": 53.0, "log10_of_the_rate_per_second": {"r²SCAN": 6.3, "HSE06": 5.9, "DD-PBE0": 5.8, "HISS": 5.1, "HSE06, relaxed": 5.8}, "range_in_decades": 1.2, "H's_rate_over_D's": 1.5}}, "notes": ["Its rates, and H's over D's (in r²SCAN), count the other saddle given too, while the barrier and the prefactor beside them are those of r²SCAN's highest alone. A height over it is from single points at both saddles, as the search left them, with spin tested only at a narrow gap. Relaxed HSE06 takes HSE06's."]}], "notes": ["It also shifts to and from a neighbouring place, over less than 0.2 eV and with too low a barrier back to count as a hop."]}, {"charge": "−1", "start": {"hydrogen_is": "H on metal", "hydrogen": [{"nearest_O_Å": 2.496, "its_metals": "In at 1.76 Å (4 O), Zn at 2.10 Å (4 O)", "Bader_charge_e": -0.38}]}, "search": "43 relaxations at neighbouring places, 29 NEBs and 35 saddles", "ionising": "It can give electrons to the conduction band, as it becomes a hydroxyl. In r²SCAN the lowest such way found has its top 0.84 eV over the start. That is only an upper bound, and has no rate, since the band lies well over its true edge at this k-point.", "hops": [{"hop": "H moves among the metals", "saddles_on_the_way": 2, "H_moves_Å": [2.9], "film's_change": {"furthest_move": "O by 0.60 Å", "move_over_0.5_Å": "1 O, 1 Zn and 1 Ga", "bonds_broken": "1 Ga–O and 1 Zn–O", "bonds_made": "1 In–O, 1 Ga–O and 1 Zn–O"}, "saddle": {"its_unstable_mode_moves_most": "H", "hydrogen": [{"nearest_O_Å": 2.392, "its_metals": "Ga at 1.68 Å (4 O)", "Bader_charge_e": -0.43}], "atoms_within_3.5_Å_of_the_moving_H_xyz": "H 0.00 0.00 0.00; Ga -1.18 0.91 -0.78; O -2.35 -0.45 -0.06; In -1.02 -2.28 -0.04; O -0.18 0.74 -2.40; O 2.36 0.61 -0.66; Zn -2.07 -0.20 1.86; O -0.80 -1.84 2.04; Zn 1.77 -0.04 -2.31; O 2.02 -0.20 2.14; O -1.57 2.57 0.11; O -1.21 1.32 2.60; Ga 0.83 -1.35 2.86; O 1.11 2.80 1.36; Ga -0.67 2.89 1.73", "imaginary_wavenumber_cm⁻¹": 272}, "end": {"hydrogen_is": "H on metal", "hydrogen": [{"nearest_O_Å": 2.4, "its_metals": "Ga at 1.56 Å (4 O)", "Bader_charge_e": -0.39}]}, "end_over_the_start_eV": {"r²SCAN": 0.6, "HSE06": 0.7, "DD-PBE0": 0.73, "HISS": 0.87, "HSE06, relaxed": 0.72}, "barrier_eV": {"r²SCAN": 0.82, "HSE06": 0.92, "DD-PBE0": 0.95, "HISS": 1.12, "HSE06, relaxed": 0.94}, "barrier's_range_across_methods": {"eV": 0.3, "percent_of_their_mean": 32}, "zero-point_change_eV": -0.04, "rates": {"100 °C": {"prefactor_THz": 6.5, "log10_of_the_rate_per_second": {"r²SCAN": 1.7, "HSE06": 0.4, "DD-PBE0": -0.1, "HISS": -2.3, "HSE06, relaxed": 0.1}, "range_in_decades": 4.1, "H's_rate_over_D's": 1.3}, "250 °C": {"prefactor_THz": 5.2, "log10_of_the_rate_per_second": {"r²SCAN": 4.8, "HSE06": 3.9, "DD-PBE0": 3.5, "HISS": 1.9, "HSE06, relaxed": 3.6}, "range_in_decades": 2.9, "H's_rate_over_D's": 1.3}, "400 °C": {"prefactor_THz": 4.7, "log10_of_the_rate_per_second": {"r²SCAN": 6.5, "HSE06": 5.8, "DD-PBE0": 5.5, "HISS": 4.3, "HSE06, relaxed": 5.6}, "range_in_decades": 2.3, "H's_rate_over_D's": 1.2}}}, {"hop": "from H on metal to a hydroxyl", "saddles_on_the_way": 2, "H_moves_Å": [3.15], "film's_change": {"furthest_move": "Ga by 1.01 Å", "move_over_0.5_Å": "1 Ga and 1 O", "bonds_broken": "1 Ga–O", "bonds_made": "1 Ga–O"}, "saddle": {"its_unstable_mode_moves_most": "H", "hydrogen": [{"nearest_O_Å": 1.289, "next_O_Å": 2.53, "between_those_O_Å": 3.03, "nearest_O's_metals": "Ga at 1.83 Å (4 O), Zn at 1.96 Å (4 O), In at 2.40 Å (5 O)", "Bader_charge_e": 0.1}], "atoms_within_3.5_Å_of_the_moving_H_xyz": "H 0.00 0.00 0.00; O 0.20 0.86 0.94; Ga -0.34 -1.32 -1.30; In 1.00 -1.38 1.22; Ga 0.48 2.40 -0.01; O -1.07 -1.86 1.34; O 1.60 1.98 -1.40; O -1.18 2.49 -0.95; O -0.52 -0.36 -2.87; Zn -0.12 1.02 2.87; O -3.05 0.17 -0.11; Zn 0.56 1.22 -2.95; O -2.14 -2.16 -1.20; Ga -2.82 -1.51 0.72; Ga -2.66 1.91 0.01; O 0.70 -2.88 -1.45; O 1.12 -0.60 3.13", "imaginary_wavenumber_cm⁻¹": 1350}, "end": {"hydrogen_is": "a hydroxyl", "hydrogen": [{"nearest_O_Å": 0.971, "next_O_Å": 2.33, "between_those_O_Å": 2.94, "nearest_O's_metals": "Ga at 1.87 Å (4 O), Zn at 1.97 Å (4 O), In at 2.53 Å (5 O)", "Bader_charge_e": 0.59}], "trapped_electrons": {"of_the_highest_filled_level": "In with 5 O has 17% (and gains 0.59 e), Ga with 3 O has 17% (and gains 0.54 e)", "closest_of_those_metals": "In–Ga at 2.67 Å, against 3.45 in the perfect film"}}, "end_over_the_start_eV": {"r²SCAN": 0.54, "HSE06": 0.5, "DD-PBE0": 0.54, "HISS": 0.72, "HSE06, relaxed": 0.52}, "barrier_eV": {"r²SCAN": 1.1, "HSE06": 1.15, "DD-PBE0": 1.2, "HISS": 1.42, "HSE06, relaxed": 1.16}, "barrier's_range_across_methods": {"eV": 0.32, "percent_of_their_mean": 26}, "zero-point_change_eV": -0.08, "rates": {"100 °C": {"prefactor_THz": 590.0, "log10_of_the_rate_per_second": {"r²SCAN": -0.2, "HSE06": -0.8, "DD-PBE0": -1.4, "HISS": -4.4, "HSE06, relaxed": -0.9}, "range_in_decades": 4.3, "H's_rate_over_D's": 4.2}, "250 °C": {"prefactor_THz": 160.0, "log10_of_the_rate_per_second": {"r²SCAN": 3.5, "HSE06": 3.1, "DD-PBE0": 2.6, "HISS": 0.5, "HSE06, relaxed": 3.0}, "range_in_decades": 3.0, "H's_rate_over_D's": 2.2}, "400 °C": {"prefactor_THz": 97.0, "log10_of_the_rate_per_second": {"r²SCAN": 5.7, "HSE06": 5.4, "DD-PBE0": 5.0, "HISS": 3.3, "HSE06, relaxed": 5.3}, "range_in_decades": 2.4, "H's_rate_over_D's": 1.8}}, "notes": ["At the end, in r²SCAN, the highest filled level lies over the conduction edge or within 0.3 eV of it, so in a larger cell the band may take its electrons."]}], "notes": ["It also shifts to and from a neighbouring place, over less than 0.2 eV and with too low a barrier back to count as a hop."]}], "note_on_the_runs": "A run of rough relaxations has up to four, with the time of all and the steps of the longest.", "run_times": ["rough r²SCAN relaxations of a search, in our DFT code, 20 runs (169 atoms): 132 to 626 s each on 8 vCPUs (AMD EPYC).", "rough r²SCAN bands, with their saddles and descents, in our DFT code, 90 runs (169 atoms): 106 to 2,104 s each on 8 vCPUs (AMD EPYC, AMD EPYC 9755).", "a rough r²SCAN saddle and its descents, in our DFT code (169 atoms): 588 s on 4 vCPUs (AMD EPYC 9755).", "r²SCAN saddle search and single point, in our DFT code, 7 runs (169 atoms): 258 to 347 s each on 8 vCPUs (AMD EPYC, Intel Xeon).", "single points in HSE06, DD-PBE0, HISS, with the search for lower states, in our DFT code, 2 runs (169 atoms): 39 to 40 s each on one H100.", "HSE06 saddle search and single point, in our DFT code (169 atoms): 28 s on one H100.", "r²SCAN relaxation and single point, in our DFT code, 6 runs (169 atoms): 222 to 312 s each on 8 vCPUs (AMD EPYC, AMD EPYC 9755).", "HSE06 relaxation and single point, in our DFT code (169 atoms): 29 s on one H100.", "the whole cell's rough r²SCAN force constants, by finite differences, in our DFT code, 7 runs (169 atoms): 168 to 187 s each on one H200.", "the whole cell's rough r²SCAN force constants, by finite differences, in our DFT code, 4 runs (169 atoms): 176 to 195 s each on one H100.", "single points in HSE06, DD-PBE0, HISS, with the search for lower states, in our DFT code, 10 runs (169 atoms): 38 to 77 s each on one H200.", "HSE06 saddle search and single point, in our DFT code, 5 runs (169 atoms): 29 to 50 s each on one H200.", "HSE06 relaxation and single point, in our DFT code, 5 runs (169 atoms): 23 to 31 s each on one H200.", "single points in r²SCAN, HSE06, DD-PBE0, HISS, with the search for lower states, in our DFT code, 7 runs (169 atoms): 41 to 71 s each on one H100."]}